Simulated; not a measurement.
{"series": "Ions by the loss of PF3 from RuH(PF3)ₙ, in the gas", "what_changes": "the number of PF3 ligands, n", "about": "These values are gathered from the members' own records, and the series may have further members that aren't given here. A pair of members is compared in the methods that have both. The methods disagree on it if two put it in opposite orders, each by more than any stated margin, and it's otherwise too close to tell if one is within that margin. Signs are counted likewise. A percentage is null where the mean size is within the margin. Agreement between methods doesn't show that they're right.", "quantities": [{"quantity": "the threshold at 0 K of dissociative attachment, with the electron on what is lost, in eV", "methods_and_checks": ["A threshold is the least energy that an electron has to bring for the parts at rest, with no barrier or resonance calculated, and a negative one means that the step gives out energy. Single points in PySCF, in a triple-zeta basis with diffuse functions (quadruple zeta for CCSD(T)), on ωB97X-D3(BJ) structures, with a shared spin–orbit shift and, unless the value is vertical, zero-point energy. A member may never have been made. Each ion has the lowest form that any start reached. Other isomers weren't searched for, and may lie lower. Thresholds of attachment aren't checked against measurements."], "members": [{"member": "e⁻ + RuH(PF3) → RuH + PF3⁻", "ωB97M-V": 2.29, "PBE0-D3(BJ)": 2.25, "r²SCAN-D4": 2.43, "B2GP-PLYP-D3(BJ)": 2.58, "CCSD(T)": 2.57}, {"member": "e⁻ + RuH(PF3)2 → RuH(PF3) + PF3⁻", "ωB97M-V": 1.86, "PBE0-D3(BJ)": 1.92, "r²SCAN-D4": 2.02, "B2GP-PLYP-D3(BJ)": 2.14}, {"member": "e⁻ + RuH(PF3)3 → RuH(PF3)2 + PF3⁻", "ωB97M-V": 1.97, "PBE0-D3(BJ)": 1.96, "r²SCAN-D4": 1.96, "B2GP-PLYP-D3(BJ)": 2.16}, {"member": "e⁻ + RuH(PF3)4 → RuH(PF3)3 + PF3⁻", "ωB97M-V": 2.1, "PBE0-D3(BJ)": 2.1, "r²SCAN-D4": 2.07, "B2GP-PLYP-D3(BJ)": 2.36}], "agreement": {"margin": 0.05, "all methods": {"on_each_member's_sign": {"agree": 4, "disagree": 0}, "on_each_pair's_order": {"agree": 4, "disagree": 1, "too_close_to_tell": 1}}, "PBE0-D3(BJ) against ωB97M-V": {"on_each_member's_sign": {"agree": 4, "disagree": 0}, "on_each_pair's_order": {"agree": 5, "disagree": 0, "too_close_to_tell": 1}, "mean_difference": 0.0025, "mean_absolute_difference_as_percent_of_the_mean_size": 1.3, "mean_absolute_difference_in_changes_between_members_as_percent_of_their_mean_size": 21.8}, "r²SCAN-D4 against ωB97M-V": {"on_each_member's_sign": {"agree": 4, "disagree": 0}, "on_each_pair's_order": {"agree": 4, "disagree": 1, "too_close_to_tell": 1}, "mean_difference": 0.065, "mean_absolute_difference_as_percent_of_the_mean_size": 4.1, "mean_absolute_difference_in_changes_between_members_as_percent_of_their_mean_size": 50.7}, "B2GP-PLYP-D3(BJ) against ωB97M-V": {"on_each_member's_sign": {"agree": 4, "disagree": 0}, "on_each_pair's_order": {"agree": 5, "disagree": 0, "too_close_to_tell": 1}, "mean_difference": 0.255, "mean_absolute_difference_as_percent_of_the_mean_size": 12.4, "mean_absolute_difference_in_changes_between_members_as_percent_of_their_mean_size": 22.5}}}, {"quantity": "the threshold at 0 K of dissociative ionisation, in eV", "methods_and_checks": ["A threshold is the least energy that an electron has to bring for the parts at rest, with no barrier or resonance calculated, and a negative one means that the step gives out energy. Single points in PySCF, in a triple-zeta basis with diffuse functions (quadruple zeta for CCSD(T)), on ωB97X-D3(BJ) structures, with a shared spin–orbit shift and, unless the value is vertical, zero-point energy. A member may never have been made. Each ion has the lowest form that any start reached. Other isomers weren't searched for, and may lie lower. The check that follows covers only the members that are marked as within it. On 16 measured thresholds of dissociative ionisation (of halomethanes, three hydrides and three carbonyls), ωB97M-V is off by a mean of 0.25 eV (2.1%), which passes the limit of 3% that was set beforehand, as do its trends."], "members": [{"member": "e⁻ + RuH(PF3) → RuH⁺ + PF3 + 2 e⁻", "note": "The methods disagree on the spin of RuH⁺: the triplet is lower in ωB97M-V, by up to 0.20 eV. The relaxed RuH⁺ is taken as the quintet in every method.", "ωB97M-V": 10.16, "PBE0-D3(BJ)": 10.31, "r²SCAN-D4": 10.59, "B2GP-PLYP-D3(BJ)": 10.43, "CCSD(T)": 10.28}, {"member": "e⁻ + RuH(PF3)2 → RuH(PF3)⁺ + PF3 + 2 e⁻", "ωB97M-V": 9.25, "PBE0-D3(BJ)": 9.48, "r²SCAN-D4": 9.7, "B2GP-PLYP-D3(BJ)": 9.73}, {"member": "e⁻ + RuH(PF3)3 → RuH(PF3)2⁺ + PF3 + 2 e⁻", "ωB97M-V": 8.72, "PBE0-D3(BJ)": 8.88, "r²SCAN-D4": 8.9, "B2GP-PLYP-D3(BJ)": 8.96}, {"member": "e⁻ + RuH(PF3)4 → RuH(PF3)3⁺ + PF3 + 2 e⁻", "ωB97M-V": 8.95, "PBE0-D3(BJ)": 9.13, "r²SCAN-D4": 9.14, "B2GP-PLYP-D3(BJ)": 9.29}], "agreement": {"margin": 0.05, "all methods": {"on_each_member's_sign": {"agree": 4, "disagree": 0}, "on_each_pair's_order": {"agree": 6, "disagree": 0}}, "PBE0-D3(BJ) against ωB97M-V": {"on_each_member's_sign": {"agree": 4, "disagree": 0}, "on_each_pair's_order": {"agree": 6, "disagree": 0}, "mean_difference": 0.18, "mean_absolute_difference_as_percent_of_the_mean_size": 1.9, "mean_absolute_difference_in_changes_between_members_as_percent_of_their_mean_size": 5.6}, "r²SCAN-D4 against ωB97M-V": {"on_each_member's_sign": {"agree": 4, "disagree": 0}, "on_each_pair's_order": {"agree": 6, "disagree": 0}, "mean_difference": 0.312, "mean_absolute_difference_as_percent_of_the_mean_size": 3.4, "mean_absolute_difference_in_changes_between_members_as_percent_of_their_mean_size": 22.7}, "B2GP-PLYP-D3(BJ) against ωB97M-V": {"on_each_member's_sign": {"agree": 4, "disagree": 0}, "on_each_pair's_order": {"agree": 6, "disagree": 0}, "mean_difference": 0.333, "mean_absolute_difference_as_percent_of_the_mean_size": 3.6, "mean_absolute_difference_in_changes_between_members_as_percent_of_their_mean_size": 17.1}}}, {"quantity": "the threshold at 0 K of dissociative attachment, with the electron on what remains, in eV", "methods_and_checks": ["A threshold is the least energy that an electron has to bring for the parts at rest, with no barrier or resonance calculated, and a negative one means that the step gives out energy. Single points in PySCF, in a triple-zeta basis with diffuse functions (quadruple zeta for CCSD(T)), on ωB97X-D3(BJ) structures, with a shared spin–orbit shift and, unless the value is vertical, zero-point energy. A member may never have been made. Each ion has the lowest form that any start reached. Other isomers weren't searched for, and may lie lower. Thresholds of attachment aren't checked against measurements."], "members": [{"member": "e⁻ + RuH(PF3) → RuH⁻ + PF3", "note": "In ωB97M-V, RuH⁻ is a mixture of spins (⟨S²⟩ is 2.32, against 2.00 for a pure triplet), and no energy is corrected for that.", "ωB97M-V": 1.27, "PBE0-D3(BJ)": 1.44, "r²SCAN-D4": 1.55, "B2GP-PLYP-D3(BJ)": 1.73, "CCSD(T)": 1.38}, {"member": "e⁻ + RuH(PF3)2 → RuH(PF3)⁻ + PF3", "note": "ωB97M-V lies 0.30 eV outside the other functionals' range for this value, so the main value is unsure. In smaller compounds of transition metals where it did so, CCSD(T) usually lay towards the others. In r²SCAN-D4, RuH(PF3)⁻ slid away from the electronic state that it started in.", "ωB97M-V": 0.17, "PBE0-D3(BJ)": 0.54, "r²SCAN-D4": 0.52, "B2GP-PLYP-D3(BJ)": 0.47}, {"member": "e⁻ + RuH(PF3)3 → RuH(PF3)2⁻ + PF3", "ωB97M-V": -0.55, "PBE0-D3(BJ)": -0.39, "r²SCAN-D4": -0.39, "B2GP-PLYP-D3(BJ)": -0.63}, {"member": "e⁻ + RuH(PF3)4 → RuH(PF3)3⁻ + PF3", "ωB97M-V": -1.13, "PBE0-D3(BJ)": -0.95, "r²SCAN-D4": -0.97, "B2GP-PLYP-D3(BJ)": -1.18}], "agreement": {"margin": 0.05, "all methods": {"on_each_member's_sign": {"agree": 4, "disagree": 0}, "on_each_pair's_order": {"agree": 6, "disagree": 0}}, "PBE0-D3(BJ) against ωB97M-V": {"on_each_member's_sign": {"agree": 4, "disagree": 0}, "on_each_pair's_order": {"agree": 6, "disagree": 0}, "mean_difference": 0.22, "mean_absolute_difference_as_percent_of_the_mean_size": 28.2, "mean_absolute_difference_in_changes_between_members_as_percent_of_their_mean_size": 8.1}, "r²SCAN-D4 against ωB97M-V": {"on_each_member's_sign": {"agree": 4, "disagree": 0}, "on_each_pair's_order": {"agree": 6, "disagree": 0}, "mean_difference": 0.237, "mean_absolute_difference_as_percent_of_the_mean_size": 30.4, "mean_absolute_difference_in_changes_between_members_as_percent_of_their_mean_size": 8.7}, "B2GP-PLYP-D3(BJ) against ωB97M-V": {"on_each_member's_sign": {"agree": 4, "disagree": 0}, "on_each_pair's_order": {"agree": 6, "disagree": 0}, "mean_difference": 0.157, "mean_absolute_difference_as_percent_of_the_mean_size": 28.5, "mean_absolute_difference_in_changes_between_members_as_percent_of_their_mean_size": 24.9}}}]}